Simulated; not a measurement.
{"title": "Selective deposition: MoO₂Cl₂ [dichlorodioxomolybdenum] on a layer of the inhibitor ethanedithiol [1,2-ethanedithiol] on amorphous Si₃N₄ with 4.3 NH₂ and 4.3 NH per nm²", "layer": {"each_molecule_binds_by": "ethanedithiol + NH₂* → C₂H₅S₂* + NH₃", "molecules_in_the_full_cell": 4, "molecules_per_nm2": 3.4, "note": "The layer is taken as given here, whether or not it would form and last at a process's temperature."}, "notation": "A star marks what is bound to the surface, and an inhibitor's group is written as its formula in square brackets.", "series": [{"series": "Selective deposition: MoO₂Cl₂ [dichlorodioxomolybdenum] on a layer of ethanedithiol [1,2-ethanedithiol] on each surface", "what_changes": "the surface"}, {"series": "Selective deposition: each precursor on a layer of ethanedithiol [1,2-ethanedithiol] on amorphous Si₃N₄ with 4.3 NH₂ and 4.3 NH per nm²", "what_changes": "the precursor"}, {"series": "Selective deposition: MoO₂Cl₂ [dichlorodioxomolybdenum] on a layer of each inhibitor on amorphous Si₃N₄ with 4.3 NH₂ and 4.3 NH per nm²", "what_changes": "the inhibitor"}], "method": {"slab": "The slab was cut from a glass that learned NEP potentials quenched from the melt, and that r²SCAN+rVV10 relaxed to zero stress. Its lower part is held, and the cut bonds there are capped with H. The learned PET-MAD-S 1.6 annealed both the glass and the slab's top, and r²SCAN+rVV10 then chose among several forms. Learned potentials proposed the layer's packing. For this record DFT relaxed all but the 39 held atoms of the slab's 129 (Si₃₁C₈H₄₀N₄₂S₈), in a periodic cell of 10.73 by 10.87 Å at 87° (1.16 nm²) that is 27.5 Å high. Those atoms and that height are the full layer's.", "dft": "Plane-wave PAW DFT, with a cutoff of 540 eV (around which the plane waves fade out), the Γ point alone, Gaussian smearing of 0.01 eV and a dipole correction. Each gas is one molecule in a box, at the same cutoff. Structures were converged on r²SCAN+rVV10's own forces, to 0.05 eV/Å, or at worst 0.1, unless a doubt says otherwise, by our optimiser, in which a learned potential only chooses the next point. Each energy is then a single point with a search for lower electronic states, magnetic ones included. The values in HSE06-D3(BJ), optB88-vdW, rev-vdW-DF2 and ωB97M-V are such single points on r²SCAN+rVV10's structures, and not those methods' own minima or saddles.", "search": "The structures were proposed by the potential PET-MAD (PET-MAD-S 1.6, learned from r²SCAN without spin), with D3(BJ) added. For binding, the whole precursor was dropped on the layer from up to 32 starts, and the lowest were briefly annealed with the layer. A reaction's own start counts as bound too, unless the potential's way in to it has a hump that would hinder it. A lower start behind such a hump is noted, or listed as a reaction if it binds by over 1.8 eV. Each search's energies count from the lowest, in DFT, of a few forms of the layer alone, among them any lower one that it had itself made. These reactions were searched, unless a note says otherwise: up to three sorts with the face itself, at the roomiest places that the layer leaves, and the likeliest of a few sorts of attack on the inhibitor. For each, the precursor was lowered into the layer from up to 32 starts, held with its bonds half made, and annealed. The lowest structures were climbed to saddles, or scanned along those bonds. Where the top was low, the precursor was also drawn back out by stages, to look for a higher point on its way in. DFT then converged the best path's top and its products, but didn't follow the path between them. A saddle has a negative curvature in DFT along the reacting bonds, and may have soft unstable motions besides. Where none was reached, the top is a structure that springs held, without the springs' energy, which can lie above or below the true saddle. Where the way in has a top too, the values are for the one whose free energy at 500 K is estimated to be higher, and each rate takes whichever is higher by its own method and temperature. A second learned potential also annealed some of the best structures, and its structure is used where DFT found that clearly lower. A lower pose or path, or another reaction altogether, may exist.", "warnings": "The optimiser's points go through the program's interface for dynamics, which can warn of a trajectory's energy whenever the search jumps to an unrelated structure. A real change of electronic state at a given structure shows against its single point, and is then listed as a doubt.", "states": "All of these are r²SCAN+rVV10's, unless a key names another method. An atom's number is its place in the cell, and a bonded neighbour is any atom within about 1.3 times the sum of the covalent radii, which at a saddle can be a mere contact. Energies count from the surface before the step, with any arriving gas far away. A slab's gap and edges are those of the whole thin slab at its k-points, surface states and underside included, so they aren't the material's own. The dipole is the whole cell's, and is positive where its positive end is on top. The room above a site is the mean distance to the inhibitors' nearest heavy atom from points 1.5, 3 and 4.5 Å above it, each counted up to 6 Å. Positions are those of the precursor and the atoms that hold it, with the vacuum along +z.", "rates": "Rates are by transition-state theory, from each named method's energies on r²SCAN+rVV10's structures, with a value for each temperature. The spread is the range of the methods' logarithms. rev-vdW-DF2 and optB88-vdW are close kin, so their agreement shows little. Gases are ideal, with their translation, rigid rotation, symmetry number and spin. Calculated vibrations are r²SCAN+rVV10's harmonic ones, of the whole molecule and of the surface's light atoms that it engages. A small imaginary one counts as real, and any under 50 cm⁻¹ is raised to that. Estimated vibrations come from a rule of ours, which turns a gas's rigid motions into soft vibrations and is fitted to calculated ones, so their prefactors are only typical ones. On 919 calculated states, most of them outside that fit, it misses the free energy's thermal part by 12% on average (about 13-fold in a rate at 280 °C), and by far more with bulky ligands, so it's shifted to match a like calculated state where there is one. Every site is taken to cover 0.2 nm², to match the calculated one, to ignore its neighbours and to trap each molecule that strikes it while it's empty. Desorption follows from that by detailed balance. “At once” marks a constant over kT/h, about 10¹³ s⁻¹, where this theory fails and no spread is given. A reaction's rate is how fast an unreacted site is converted for good, if that were its only reaction. A product can fall back until its by-product leaves, or until a further step uses it up, which is assumed to take a second. Only the time that a site spends unreacted is counted, so a rate can exceed that step's. The rate includes the wait for a molecule, so it can't exceed the collisions, and methods that all reach that limit may still differ on the barrier. Tunnelling, other conformers and a weakly bound molecule's free gliding are left out, so the spread isn't the whole error. These are single steps on an ideal face, and not rates of growth."}, "known_errors": ["This method's transition states missed our check against measurements: r²SCAN+rVV10 put 18 of 19, mostly of small molecules on silicon and metals, lower against the gas than experiments do, and was off by 0.38 eV on average (76% of their mean size, or 3.7 decades in a rate at 250 °C), and rev-vdW-DF2 by 0.30 eV (59%). A second check judged r²SCAN+rVV10's mean errors by pass marks that we fixed beforehand. Its measurements are mostly of small molecules, and its desorptions mostly of weakly bound ones, near 200 K. The 55 free-energy barriers to desorption from metals were 22% off, mostly too high, which passes, but is no better than guessing one value for all (rev-vdW-DF2 was 30% off, mostly too low, and misses). Without Au and Ag r²SCAN+rVV10's error is 32%, which would miss. The 31 on bare oxides and graphite were 18% off, which passes (rev-vdW-DF2 was 29% off, and misses). The 20 prefactors of desorption were 1.5 decades off, mostly too high, which only just passes, but is no better than guessing one value for all. The 16 free-energy barriers to a first reaction on metals were 26% off, mostly too low, which misses (rev-vdW-DF2 was 26% off, mostly too low, and misses). The 14 free-energy barriers to a layer's decomposition on metals were 51% off, mostly too high, which misses, and is no better than guessing one value for all (rev-vdW-DF2 was 50% off, and misses). The worst was four times too high, in a perfect layer that left its fragments no free site, and 3 more layers gave no value. The 10 chances that a precursor reacts at a collision were 4.2 decades off, too high in 8, which misses, and is no better than guessing one value for all (rev-vdW-DF2 was 4.0 decades off, too high in 8, and misses). About half of those references are our estimates from the dose that saturates a face, whereas the calculation is for its best site. The 12 chances that H₂ or CH₄ reacts at a collision with a metal were 1.6 decades off, too high in 12, which passes (rev-vdW-DF2 was 1.0 decades off, too high in 10, and passes). The 43 full layers' densities were 27% off, which misses. On metals the outcome was right for 42 of 43 molecules that react on heating, and 18 of 27 that leave whole, which misses. Another 5 of its slowest cases hadn't ended. No rate was checked for a precursor of Mo, Ru or Hf, on a native oxide, or for any precursor on a layer.", "The layer is one packing in a small periodic cell, on an ideal slab, and a missing molecule repeats in every cell. A real layer has a range of gaps, and boundaries and dirt, and can spread aside to make room. A co-reactant can also change it, as by hydrolysing a silane's remaining ligands. So these numbers don't say whether a real film grows. No barrier in a layer has been checked against a measurement.", "Forty cases on layers were searched again, from another seed and with twice the effort. In r²SCAN+rVV10, 76 bound states moved by 0.06 eV on average (5% of the binding), and three were lower by 0.2 to 0.9 eV. 126 reactions' tops moved by 0.15 eV (13% of their mean distance from the gas's level): 12 were lower by 0.2 to 1.3 eV, and 14 higher by 0.2 to 1.0. So the fastest rate at 250 °C moved over a hundredfold on 17 of 75 faces. Both searches share their potentials and their rules for sites, and can miss the same path.", "Outside the rates, energies are electronic ones, extrapolated to no smearing, with no zero-point, thermal or entropy terms and no spin–orbit coupling. They hold for this slab and coverage, and the slab's size wasn't varied for this case.", "These are calculated steps on ideal slabs, and no forecast of whether or where a film grows, even where the methods agree. A rule that we built on such steps called 22 of 50 published cases of selective deposition rightly (44%), where always saying “no selectivity” gets 25.", "The Si₃N₄ slab isn't in its lowest form. The values here count from the slab as it was prepared, unless they say otherwise."], "doubts": ["This is one patch of 1.2 nm² of one glass, whose sites differ from each other and from other patches'. Its top has tetrahedra that share an edge, which may be unusually reactive."], "on_the_full_layer": {"the_layer_alone": {"room_above_the_roomiest_site_Å": 2.9, "gap_eV": {"r²SCAN+rVV10": 3.81, "HSE06-D3(BJ)": 4.64}, "band_edges_from_the_vacuum_eV": {"r²SCAN+rVV10": {"highest_filled": -5.97, "lowest_empty": -2.16}, "HSE06-D3(BJ)": {"highest_filled": -6.51, "lowest_empty": -1.87}}, "dipole_e_Å": -0.51}, "binding": {"value": {"quantity": "adsorption energy of the whole precursor, which is negative where it binds", "eV": {"r²SCAN+rVV10": -0.7, "HSE06-D3(BJ)": -0.76, "optB88-vdW": -0.7, "rev-vdW-DF2": -0.54, "ωB97M-V": -0.75}, "agreement": "The slab's 5 methods with dispersion agree on the sign, and span 0.22 eV, or 31% of r²SCAN+rVV10's value."}, "held_by": "bonding of its Mo to an inhibitor's S", "shortest_distances_Å": {"its Mo to an inhibitor's S": 2.92}, "height_of_its_Mo_above_the_undisturbed_layer's_highest_heavy_atom_Å": 1.5, "bader_charge_of_the_bound_molecule_e": -0.16, "notes_on_the_results": {"doubts": ["The search met a form of the layer that lies 0.21 eV below the one that it was given, and its energies count from that."]}}, "reactions": [{"sort": "exchange of its Cl with the face's N–H", "equation": "N–H* + MoO₂Cl₂ → N–MoO₂Cl* + HCl", "outcome": "DFT converged a saddle, which in the learned potential leads from the whole precursor to the products. On the way in between the inhibitors, the potential found no hump that lay above both its own top of the reaction and a level 1.1 eV under the gas.", "values": [{"quantity": "energy of the saddle, from the layer and the gas apart", "eV": {"r²SCAN+rVV10": 0.67, "HSE06-D3(BJ)": 0.54, "optB88-vdW": 0.62, "rev-vdW-DF2": 0.77, "ωB97M-V": 0.8}, "agreement": "The slab's 5 methods with dispersion agree on the sign, and span 0.26 eV, or 39% of r²SCAN+rVV10's value."}, {"quantity": "barrier, from the bound precursor to the saddle", "eV": {"r²SCAN+rVV10": 1.37, "HSE06-D3(BJ)": 1.29, "optB88-vdW": 1.32, "rev-vdW-DF2": 1.31, "ωB97M-V": 1.56}, "agreement": "The slab's 5 methods with dispersion span 0.27 eV, or 20% of r²SCAN+rVV10's value."}, {"quantity": "reaction energy with all the products on the surface, from the layer and the gas apart", "eV": {"r²SCAN+rVV10": 0.33, "HSE06-D3(BJ)": 0.19, "optB88-vdW": 0.26, "rev-vdW-DF2": 0.44, "ωB97M-V": 0.45}, "agreement": "The slab's 5 methods with dispersion agree on the sign, and span 0.26 eV, or 79% of r²SCAN+rVV10's value."}, {"quantity": "reaction energy with its last product in the gas, from the layer and the gas apart", "eV": {"r²SCAN+rVV10": 0.42, "HSE06-D3(BJ)": 0.2, "optB88-vdW": 0.34, "rev-vdW-DF2": 0.46, "ωB97M-V": 0.42}, "agreement": "The slab's 5 methods with dispersion agree on the sign, and span 0.26 eV, or 62% of r²SCAN+rVV10's value."}], "states": [{"state": "the reaction's top", "energy_eV": 0.67, "lengths_Å": {"Mo130–N72": 2.0, "N72–H90": 1.47, "Mo130–Cl133": 3.08, "H90–Cl133": 1.46}, "height_of_its_Mo_above_the_undisturbed_layer's_highest_heavy_atom_Å": -1.4, "bonded_neighbours_Å": {"N72": "Si69 1.81, Si59 1.83, Mo130 2.00", "H90": "Cl133 1.46", "Mo130": "O132 1.69, O131 1.69, N72 2.00, Cl134 2.27", "Cl133": "H90 1.46"}, "bader_charges_e": {"N72": -1.96, "H90": 0.42, "Mo130": 2.5, "Cl133": -0.55}, "gap_eV": {"r²SCAN+rVV10": 1.73, "HSE06-D3(BJ)": 2.56}, "dipole_e_Å": -1.01}, {"state": "the products on the surface", "energy_eV": 0.33, "lengths_Å": {"Mo130–N72": 1.92, "N72–H90": 2.96, "Mo130–Cl133": 3.39, "H90–Cl133": 1.38}, "height_of_its_Mo_above_the_undisturbed_layer's_highest_heavy_atom_Å": -1.5, "bonded_neighbours_Å": {"N72": "Si69 1.77, Si59 1.79, Mo130 1.92", "H90": "Cl133 1.38", "Mo130": "O132 1.69, O131 1.69, N72 1.92, Cl134 2.29", "Cl133": "H90 1.38"}, "bader_charges_e": {"N72": -1.98, "H90": 0.35, "Mo130": 2.5, "Cl133": -0.46}, "gap_eV": {"r²SCAN+rVV10": 2.22, "HSE06-D3(BJ)": 3.04}, "dipole_e_Å": -0.96}, {"state": "the surface without what leaves", "energy_eV": 0.42, "lengths_Å": {"Mo130–N72": 1.9}, "height_of_its_Mo_above_the_undisturbed_layer's_highest_heavy_atom_Å": -1.5, "bonded_neighbours_Å": {"N72": "Si69 1.77, Si59 1.79, Mo130 1.90", "Mo130": "O131 1.69, O132 1.70, N72 1.90, Cl134 2.31"}, "bader_charges_e": {"N72": -1.95, "Mo130": 2.5}, "gap_eV": {"r²SCAN+rVV10": 2.25, "HSE06-D3(BJ)": 3.09}, "dipole_e_Å": -0.94}], "notes_on_the_results": {"doubts": ["The search met a form of the layer that lies 0.21 eV below the one that it was given, and its energies count from that."]}}, {"sort": "an attack at the inhibitor's own S–H", "equation": "[C₂H₄S₂]H* + MoO₂Cl₂ → [C₂H₄S₂]MoO₂Cl* + HCl", "outcome": "DFT converged a saddle, which in the learned potential leads from the whole precursor to the products. On the way in between the inhibitors, the potential found no hump that lay above both its own top of the reaction and a level 1.1 eV under the gas.", "values": [{"quantity": "energy of the saddle, from the layer and the gas apart", "eV": {"r²SCAN+rVV10": 0.18, "HSE06-D3(BJ)": 0.14, "optB88-vdW": 0.16, "rev-vdW-DF2": 0.29, "ωB97M-V": 0.34}, "agreement": "The slab's 5 methods with dispersion agree on the sign, and span 0.20 eV, or 111% of r²SCAN+rVV10's value."}, {"quantity": "barrier, from the bound precursor to the saddle", "eV": {"r²SCAN+rVV10": 0.88, "HSE06-D3(BJ)": 0.9, "optB88-vdW": 0.86, "rev-vdW-DF2": 0.83, "ωB97M-V": 1.09}, "agreement": "The slab's 5 methods with dispersion span 0.26 eV, or 30% of r²SCAN+rVV10's value."}, {"quantity": "reaction energy with all the products on the surface, from the layer and the gas apart", "eV": {"r²SCAN+rVV10": -0.4, "HSE06-D3(BJ)": -0.55, "optB88-vdW": -0.45, "rev-vdW-DF2": -0.31, "ωB97M-V": -0.38}, "agreement": "The slab's 5 methods with dispersion agree on the sign, and span 0.24 eV, or 60% of r²SCAN+rVV10's value."}, {"quantity": "reaction energy with its last product in the gas, from the layer and the gas apart", "eV": {"r²SCAN+rVV10": -0.06, "HSE06-D3(BJ)": -0.2, "optB88-vdW": -0.08, "rev-vdW-DF2": 0.01, "ωB97M-V": -0.09}, "agreement": "The slab's 5 methods with dispersion lie on both sides of zero, and span 0.21 eV, about a value near zero."}], "states": [{"state": "the reaction's top", "energy_eV": 0.18, "lengths_Å": {"H102–Cl133": 1.42, "Mo130–S97": 2.53, "S97–H102": 1.81, "Mo130–Cl133": 2.9}, "height_of_its_Mo_above_the_undisturbed_layer's_highest_heavy_atom_Å": 1.0, "bonded_neighbours_Å": {"S97": "C96 1.84, Mo130 2.53", "H102": "Cl133 1.42", "Mo130": "O131 1.68, O132 1.68, Cl134 2.27, Cl133 2.90, S97 2.53, S115 2.91", "Cl133": "H102 1.42, Mo130 2.90"}, "bader_charges_e": {"S97": -0.46, "H102": 0.34, "Mo130": 2.4, "Cl133": -0.45}, "gap_eV": {"r²SCAN+rVV10": 1.65, "HSE06-D3(BJ)": 2.49}, "dipole_e_Å": -0.79}, {"state": "the products on the surface", "energy_eV": -0.4, "lengths_Å": {"H102–Cl133": 1.3, "Mo130–S97": 2.36, "S97–H102": 3.46, "Mo130–Cl133": 4.08}, "height_of_its_Mo_above_the_undisturbed_layer's_highest_heavy_atom_Å": 0.7, "bonded_neighbours_Å": {"S97": "C96 1.84, Mo130 2.36", "H102": "Cl133 1.30", "Mo130": "O131 1.69, O132 1.70, Cl134 2.30, S97 2.36, S115 2.78", "Cl133": "H102 1.30"}, "bader_charges_e": {"S97": -0.42, "H102": 0.35, "Mo130": 2.35, "Cl133": -0.37}, "gap_eV": {"r²SCAN+rVV10": 2.1, "HSE06-D3(BJ)": 2.99}, "dipole_e_Å": -0.79}, {"state": "the surface without what leaves", "energy_eV": -0.06, "lengths_Å": {"Mo130–S97": 2.37}, "height_of_its_Mo_above_the_undisturbed_layer's_highest_heavy_atom_Å": 0.8, "bonded_neighbours_Å": {"S97": "C96 1.84, Mo130 2.37", "Mo130": "O132 1.68, O131 1.69, Cl134 2.29, S97 2.37, S115 2.84"}, "bader_charges_e": {"S97": -0.44, "Mo130": 2.35}, "gap_eV": {"r²SCAN+rVV10": 2.25, "HSE06-D3(BJ)": 3.16}, "dipole_e_Å": -0.78}], "positions_Å": {"the reaction's top": "C96 3.58 5.86 15.93; S97 3.56 7.69 15.84; H102 2.05 8.05 16.78; S115 4.13 10.87 16.77; Mo130 4.28 8.33 18.18; O131 4.08 6.77 18.78; O132 3.88 9.38 19.44; Cl133 1.40 8.48 17.96; Cl134 6.53 8.51 17.94"}, "notes_on_the_results": {"doubts": ["The search met a form of the layer that lies 0.21 eV below the one that it was given, and its energies count from that."]}}], "rates": {"celsius": [250, 400, 550], "gas_pressure_Pa": 10, "log10_collisions_with_a_site_per_second": [4.2, 4.2, 4.1], "the_whole_molecule": {"vibrations": "estimated", "entropy_of_adsorption_J_per_mol_K_at_400_C_and_1_bar": -189, "desorption": {"log10_prefactor_per_second_at_400_C": 17.8, "arrhenius_activation_energy_eV_at_400_C": {"r²SCAN+rVV10": 0.63, "optB88-vdW": 0.63, "HSE06-D3(BJ)": 0.68, "ωB97M-V": 0.68}, "log10_rate_constant_per_second": {"r²SCAN+rVV10": [11.7, 13.1, "at once"], "rev-vdW-DF2": ["at once", "at once", "at once"], "optB88-vdW": [11.7, 13.1, "at once"], "HSE06-D3(BJ)": [11.2, 12.7, "at once"], "ωB97M-V": [11.2, 12.7, "at once"]}}, "log10_share_of_sites_taken_if_it_did_not_react": {"r²SCAN+rVV10": [-7.5, -8.9, -9.8], "rev-vdW-DF2": [-9.1, -10.1, -10.8], "optB88-vdW": [-7.5, -8.9, -9.8], "HSE06-D3(BJ)": [-7.0, -8.5, -9.5], "ωB97M-V": [-7.0, -8.5, -9.5], "spread": [2.1, 1.6, 1.3]}}, "reactions": [{"equation": "N–H* + MoO₂Cl₂ → N–MoO₂Cl* + HCl", "vibrations": "estimated", "over_its_transition_state_from_the_bound_molecule": {"log10_prefactor_per_second_at_400_C": 13.2, "log10_rate_constant_per_second": {"r²SCAN+rVV10": [0.0, 2.9, 4.8], "rev-vdW-DF2": [0.6, 3.4, 5.2], "optB88-vdW": [0.5, 3.3, 5.1], "HSE06-D3(BJ)": [0.7, 3.5, 5.3], "ωB97M-V": [-1.8, 1.5, 3.7], "spread": [2.5, 2.0, 1.6]}}, "log10_rate_per_site_per_second_if_it_were_the_only_reaction": {"r²SCAN+rVV10": [-7.5, -6.0, -5.0], "rev-vdW-DF2": [-8.5, -6.8, -5.6], "optB88-vdW": [-7.0, -5.6, -4.7], "HSE06-D3(BJ)": [-6.2, -5.0, -4.2], "ωB97M-V": [-8.8, -7.0, -5.8], "spread": [2.6, 2.0, 1.6]}}, {"equation": "[C₂H₄S₂]H* + MoO₂Cl₂ → [C₂H₄S₂]MoO₂Cl* + HCl, where the inhibitor's group is in square brackets", "vibrations": "calculated and estimated", "over_its_transition_state_from_the_bound_molecule": {"log10_prefactor_per_second_at_400_C": 13.2, "arrhenius_activation_energy_eV_at_400_C": {"r²SCAN+rVV10": 0.89, "rev-vdW-DF2": 0.84, "optB88-vdW": 0.87, "HSE06-D3(BJ)": 0.91, "ωB97M-V": 1.09}, "log10_rate_constant_per_second": {"r²SCAN+rVV10": [4.7, 6.6, 7.8], "rev-vdW-DF2": [5.2, 7.0, 8.1], "optB88-vdW": [4.9, 6.7, 7.9], "HSE06-D3(BJ)": [4.5, 6.4, 7.7], "ωB97M-V": [2.7, 5.0, 6.5], "spread": [2.5, 2.0, 1.6]}}, "log10_reverse_rate_constant_per_second": {"r²SCAN+rVV10": [7.2, 8.5, 9.4], "rev-vdW-DF2": [7.0, 8.4, 9.3], "optB88-vdW": [6.9, 8.3, 9.2], "HSE06-D3(BJ)": [6.1, 7.7, 8.7], "ωB97M-V": [5.9, 7.5, 8.6], "spread": [1.3, 1.0, 0.8]}, "desorption_of_its_by_product": {"log10_rate_constant_per_second": {"r²SCAN+rVV10": ["at once", "at once", "at once"], "rev-vdW-DF2": ["at once", "at once", "at once"], "optB88-vdW": [12.8, "at once", "at once"], "HSE06-D3(BJ)": [13.0, "at once", "at once"], "ωB97M-V": ["at once", "at once", "at once"]}}, "log10_chance_that_a_colliding_molecule_reacts_before_it_leaves": {"r²SCAN+rVV10": [-7.0, -6.5, -6.1], "rev-vdW-DF2": [-8.1, -7.3, -6.8], "optB88-vdW": [-6.8, -6.3, -6.0], "HSE06-D3(BJ)": [-6.7, -6.2, -5.9], "ωB97M-V": [-8.5, -7.7, -7.1], "spread": [1.8, 1.5, 1.2]}, "log10_rate_per_site_per_second_if_it_were_the_only_reaction": {"r²SCAN+rVV10": [-2.8, -2.3, -2.0], "rev-vdW-DF2": [-3.9, -3.2, -2.7], "optB88-vdW": [-2.6, -2.2, -1.9], "HSE06-D3(BJ)": [-2.5, -2.1, -1.8], "ωB97M-V": [-4.3, -3.5, -3.0], "spread": [1.8, 1.4, 1.2]}}]}}, "on_the_layer_with_one_molecule_missing": {"the_layer_alone": {"room_above_the_roomiest_site_Å": 3.9, "gap_eV": {"r²SCAN+rVV10": 4.1, "HSE06-D3(BJ)": 4.98}, "band_edges_from_the_vacuum_eV": {"r²SCAN+rVV10": {"highest_filled": -5.93, "lowest_empty": -1.83}, "HSE06-D3(BJ)": {"highest_filled": -6.52, "lowest_empty": -1.54}}, "dipole_e_Å": -0.41}, "binding": {"value": {"quantity": "adsorption energy of the whole precursor, which is negative where it binds", "eV": {"r²SCAN+rVV10": -0.84, "HSE06-D3(BJ)": -1.09, "optB88-vdW": -0.89, "rev-vdW-DF2": -0.68, "ωB97M-V": -0.96}, "agreement": "The slab's 5 methods with dispersion agree on the sign, and span 0.41 eV, or 49% of r²SCAN+rVV10's value."}, "held_by": "bonding of its Mo to an inhibitor's S, hydrogen bonding of its Cl to the face's H and hydrogen bonding of its O to the face's H", "shortest_distances_Å": {"its O to the face's H": 2.27, "its Cl to the face's H": 2.21, "its Mo to an inhibitor's S": 2.77}, "height_of_its_Mo_above_the_undisturbed_layer's_highest_heavy_atom_Å": -0.9, "bader_charge_of_the_bound_molecule_e": -0.2, "notes_on_the_results": {"doubts": ["The search met a form of the layer that lies 0.21 eV below the one that it was given, and its energies count from that."]}}, "reactions": [{"sort": "exchange of its Cl with the face's N–H", "equation": "N–H* + MoO₂Cl₂ → N–MoO₂Cl* + HCl", "outcome": "DFT converged a saddle. On the way in between the inhibitors, the potential found no hump that lay above both its own top of the reaction and a level 1.1 eV under the gas.", "doubts": ["Some of these results are doubtful; see the notes after them."], "values": [{"quantity": "energy of the saddle, from the layer and the gas apart", "eV": {"r²SCAN+rVV10": 0.15, "HSE06-D3(BJ)": -0.09, "optB88-vdW": 0.12, "rev-vdW-DF2": 0.3, "ωB97M-V": 0.01}, "agreement": "The slab's 5 methods with dispersion disagree on the sign, and span 0.39 eV, or 260% of r²SCAN+rVV10's value."}, {"quantity": "barrier, from the bound precursor to the saddle", "eV": {"r²SCAN+rVV10": 0.98, "HSE06-D3(BJ)": 1.0, "optB88-vdW": 1.01, "rev-vdW-DF2": 0.98, "ωB97M-V": 0.97}, "agreement": "The slab's 5 methods with dispersion span 0.04 eV, or 4% of r²SCAN+rVV10's value."}, {"quantity": "reaction energy with all the products on the surface, from the layer and the gas apart", "eV": {"r²SCAN+rVV10": -0.3, "HSE06-D3(BJ)": -0.58, "optB88-vdW": -0.4, "rev-vdW-DF2": -0.2, "ωB97M-V": -0.48}, "agreement": "The slab's 5 methods with dispersion agree on the sign, and span 0.38 eV, or 127% of r²SCAN+rVV10's value."}, {"quantity": "reaction energy with its last product in the gas, from the layer and the gas apart", "eV": {"r²SCAN+rVV10": 0.06, "HSE06-D3(BJ)": -0.19, "optB88-vdW": 0.0, "rev-vdW-DF2": 0.15, "ωB97M-V": -0.16}, "agreement": "The slab's 5 methods with dispersion disagree on the sign, and span 0.34 eV, about a value near zero."}], "states": [{"state": "the reaction's top", "energy_eV": 0.15, "lengths_Å": {"Mo124–N91": 2.06, "N91–H92": 1.69, "Mo124–Cl127": 3.82, "Mo124–N94": 2.33, "H92–Cl127": 1.35}, "height_of_its_Mo_above_the_undisturbed_layer's_highest_heavy_atom_Å": -1.9, "bonded_neighbours_Å": {"N91": "H93 1.04, Si61 1.75, Mo124 2.06", "H92": "Cl127 1.35", "N94": "H96 1.02, H95 1.02, Si62 1.77, Mo124 2.33", "Mo124": "O125 1.68, O126 1.69, N91 2.06, N94 2.33, Cl128 2.39", "Cl127": "H92 1.35"}, "bader_charges_e": {"N91": -1.67, "H92": 0.38, "N94": -1.55, "Mo124": 2.53, "Cl127": -0.45}, "gap_eV": {"r²SCAN+rVV10": 2.19, "HSE06-D3(BJ)": 3.12}, "dipole_e_Å": -0.84}, {"state": "the products on the surface", "energy_eV": -0.3, "lengths_Å": {"Mo124–N91": 2.01, "N91–H92": 3.75, "Mo124–Cl127": 4.47, "Mo124–N94": 2.31, "H92–Cl127": 1.3}, "height_of_its_Mo_above_the_undisturbed_layer's_highest_heavy_atom_Å": -1.8, "bonded_neighbours_Å": {"N91": "H93 1.03, Si61 1.72, Mo124 2.01", "H92": "Cl127 1.30", "N94": "H96 1.02, H95 1.02, Si62 1.78, Mo124 2.31", "Mo124": "O126 1.69, O125 1.70, N91 2.01, N94 2.31, Cl128 2.39", "Cl127": "H92 1.30"}, "bader_charges_e": {"N91": -1.67, "H92": 0.38, "N94": -1.53, "Mo124": 2.54, "Cl127": -0.4}, "gap_eV": {"r²SCAN+rVV10": 2.12, "HSE06-D3(BJ)": 3.06}, "dipole_e_Å": -0.82}, {"state": "the surface without what leaves", "energy_eV": 0.06, "lengths_Å": {"Mo124–N91": 2.02, "Mo124–N94": 2.31}, "height_of_its_Mo_above_the_undisturbed_layer's_highest_heavy_atom_Å": -1.8, "bonded_neighbours_Å": {"N91": "H93 1.02, Si61 1.72, Mo124 2.02", "N94": "H96 1.02, H95 1.02, Si62 1.78, Mo124 2.31", "Mo124": "O125 1.68, O126 1.69, N91 2.02, N94 2.31, Cl128 2.41"}, "bader_charges_e": {"N91": -1.68, "N94": -1.54, "Mo124": 2.53}, "gap_eV": {"r²SCAN+rVV10": 2.4, "HSE06-D3(BJ)": 3.35}, "dipole_e_Å": -0.63}], "notes_on_the_results": {"doubts": ["Its saddle wasn't followed down to the reactants and the products.", "The search met a form of the layer that lies 0.21 eV below the one that it was given, and its energies count from that."]}}, {"sort": "an attack at the inhibitor's own S–H", "equation": "[C₂H₄S₂]H* + MoO₂Cl₂ → [C₂H₄S₂]MoO₂Cl* + HCl", "outcome": "DFT converged a saddle, which in the learned potential leads from the whole precursor to the products. On the way in between the inhibitors, the potential found no hump that lay above both its own top of the reaction and a level 1.1 eV under the gas.", "values": [{"quantity": "energy of the saddle, from the layer and the gas apart", "eV": {"r²SCAN+rVV10": 0.09, "HSE06-D3(BJ)": 0.02, "optB88-vdW": 0.06, "rev-vdW-DF2": 0.19, "ωB97M-V": 0.22}, "agreement": "The slab's 5 methods with dispersion agree on the sign, and span 0.20 eV, about a value near zero."}, {"quantity": "barrier, from the bound precursor to the saddle", "eV": {"r²SCAN+rVV10": 0.92, "HSE06-D3(BJ)": 1.11, "optB88-vdW": 0.95, "rev-vdW-DF2": 0.87, "ωB97M-V": 1.18}, "agreement": "The slab's 5 methods with dispersion span 0.31 eV, or 34% of r²SCAN+rVV10's value."}, {"quantity": "reaction energy with all the products on the surface, from the layer and the gas apart", "eV": {"r²SCAN+rVV10": -0.19, "HSE06-D3(BJ)": -0.3, "optB88-vdW": -0.25, "rev-vdW-DF2": -0.09, "ωB97M-V": -0.15}, "agreement": "The slab's 5 methods with dispersion agree on the sign, and span 0.21 eV, or 111% of r²SCAN+rVV10's value."}, {"quantity": "reaction energy with its last product in the gas, from the layer and the gas apart", "eV": {"r²SCAN+rVV10": 0.04, "HSE06-D3(BJ)": -0.12, "optB88-vdW": -0.04, "rev-vdW-DF2": 0.05, "ωB97M-V": 0.03}, "agreement": "The slab's 5 methods with dispersion disagree on the sign, and span 0.17 eV, about a value near zero."}], "states": [{"state": "the reaction's top", "energy_eV": 0.09, "lengths_Å": {"H114–Cl127": 1.46, "Mo124–S109": 2.43, "S109–H114": 1.75, "Mo124–Cl127": 2.93}, "height_of_its_Mo_above_the_undisturbed_layer's_highest_heavy_atom_Å": 0.9, "bonded_neighbours_Å": {"S109": "C108 1.84, Mo124 2.43", "H114": "Cl127 1.46", "Mo124": "O125 1.68, O126 1.68, Cl128 2.27, Cl127 2.93, S109 2.43", "Cl127": "H114 1.46, Mo124 2.93"}, "bader_charges_e": {"S109": -0.4, "H114": 0.34, "Mo124": 2.38, "Cl127": -0.51}, "gap_eV": {"r²SCAN+rVV10": 1.41, "HSE06-D3(BJ)": 2.35}, "dipole_e_Å": -0.53}, {"state": "the products on the surface", "energy_eV": -0.19, "lengths_Å": {"H114–Cl127": 1.3, "Mo124–S109": 2.33, "S109–H114": 2.34, "Mo124–Cl127": 5.73}, "height_of_its_Mo_above_the_undisturbed_layer's_highest_heavy_atom_Å": 0.6, "bonded_neighbours_Å": {"S109": "C108 1.84, Mo124 2.33", "H114": "Cl127 1.30", "Mo124": "O126 1.68, O125 1.69, Cl128 2.26, S109 2.33", "Cl127": "H114 1.30"}, "bader_charges_e": {"S109": -0.47, "H114": 0.32, "Mo124": 2.36, "Cl127": -0.35}, "gap_eV": {"r²SCAN+rVV10": 1.46, "HSE06-D3(BJ)": 2.33}, "dipole_e_Å": -0.37}, {"state": "the surface without what leaves", "energy_eV": 0.04, "lengths_Å": {"Mo124–S109": 2.3}, "height_of_its_Mo_above_the_undisturbed_layer's_highest_heavy_atom_Å": 0.8, "bonded_neighbours_Å": {"S109": "C108 1.84, Mo124 2.30", "Mo124": "O125 1.68, O126 1.69, Cl128 2.27, S109 2.30"}, "bader_charges_e": {"S109": -0.41, "Mo124": 2.35}, "gap_eV": {"r²SCAN+rVV10": 1.66, "HSE06-D3(BJ)": 2.49}, "dipole_e_Å": -0.62}], "positions_Å": {"the reaction's top": "C108 3.34 1.14 16.00; S109 4.65 -0.15 16.01; H114 3.78 -1.54 15.41; Mo124 4.17 -1.48 17.99; O125 4.52 -0.30 19.12; O126 5.45 -2.57 18.01; Cl127 3.07 -2.80 15.61; Cl128 2.26 -2.39 18.81"}, "notes_on_the_results": {"doubts": ["The search met a form of the layer that lies 0.21 eV below the one that it was given, and its energies count from that."]}}], "rates": {"celsius": [250, 400, 550], "gas_pressure_Pa": 10, "log10_collisions_with_a_site_per_second": [4.2, 4.2, 4.1], "the_whole_molecule": {"vibrations": "estimated", "entropy_of_adsorption_J_per_mol_K_at_400_C_and_1_bar": -208, "desorption": {"log10_prefactor_per_second_at_400_C": 18.8, "arrhenius_activation_energy_eV_at_400_C": {"r²SCAN+rVV10": 0.81, "optB88-vdW": 0.87, "HSE06-D3(BJ)": 1.07, "ωB97M-V": 0.94}, "log10_rate_constant_per_second": {"r²SCAN+rVV10": [10.9, 12.7, "at once"], "rev-vdW-DF2": [12.4, "at once", "at once"], "optB88-vdW": [10.4, 12.3, "at once"], "HSE06-D3(BJ)": [8.5, 10.8, 12.2], "ωB97M-V": [9.7, 11.8, 13.0], "spread": [3.9, null, null]}}, "log10_share_of_sites_taken_if_it_did_not_react": {"r²SCAN+rVV10": [-6.7, -8.5, -9.7], "rev-vdW-DF2": [-8.2, -9.7, -10.6], "optB88-vdW": [-6.2, -8.1, -9.3], "HSE06-D3(BJ)": [-4.3, -6.6, -8.1], "ωB97M-V": [-5.5, -7.6, -8.9], "spread": [3.9, 3.1, 2.5]}}, "reactions": [{"equation": "N–H* + MoO₂Cl₂ → N–MoO₂Cl* + HCl", "vibrations": "calculated and estimated", "over_its_transition_state_from_the_bound_molecule": {"log10_prefactor_per_second_at_400_C": 13.2, "log10_rate_constant_per_second": {"r²SCAN+rVV10": [3.7, 5.8, 7.2], "rev-vdW-DF2": [3.8, 5.9, 7.2], "optB88-vdW": [3.5, 5.7, 7.1], "HSE06-D3(BJ)": [3.6, 5.7, 7.1], "ωB97M-V": [3.9, 5.9, 7.3], "spread": [0.4, 0.2, 0.2]}}, "log10_rate_per_site_per_second_if_it_were_the_only_reaction": {"r²SCAN+rVV10": [-3.0, -2.7, -2.5], "rev-vdW-DF2": [-4.4, -3.8, -3.4], "optB88-vdW": [-2.7, -2.5, -2.3], "HSE06-D3(BJ)": [-0.7, -0.9, -1.0], "ωB97M-V": [-1.6, -1.7, -1.6], "spread": [3.7, 2.9, 2.4]}}, {"equation": "[C₂H₄S₂]H* + MoO₂Cl₂ → [C₂H₄S₂]MoO₂Cl* + HCl, where the inhibitor's group is in square brackets", "vibrations": "calculated and estimated", "over_its_transition_state_from_the_bound_molecule": {"log10_prefactor_per_second_at_400_C": 14.3, "arrhenius_activation_energy_eV_at_400_C": {"r²SCAN+rVV10": 0.97, "rev-vdW-DF2": 0.92, "optB88-vdW": 1.0, "HSE06-D3(BJ)": 1.16, "ωB97M-V": 1.22}, "log10_rate_constant_per_second": {"r²SCAN+rVV10": [5.0, 7.1, 8.4], "rev-vdW-DF2": [5.5, 7.5, 8.7], "optB88-vdW": [4.8, 6.9, 8.3], "HSE06-D3(BJ)": [3.2, 5.7, 7.3], "ωB97M-V": [2.6, 5.2, 6.9], "spread": [2.9, 2.3, 1.8]}}, "log10_reverse_rate_constant_per_second": {"r²SCAN+rVV10": [10.1, 10.8, 11.2], "rev-vdW-DF2": [10.1, 10.8, 11.2], "optB88-vdW": [9.8, 10.5, 11.0], "HSE06-D3(BJ)": [9.7, 10.5, 11.0], "ωB97M-V": [9.2, 10.1, 10.7], "spread": [0.9, 0.7, 0.5]}, "desorption_of_its_by_product": "at once", "log10_chance_that_a_colliding_molecule_reacts_before_it_leaves": {"r²SCAN+rVV10": [-5.9, -5.6, -5.4], "rev-vdW-DF2": [-6.9, -6.4, -6.0], "optB88-vdW": [-5.6, -5.4, -5.2], "HSE06-D3(BJ)": [-5.3, -5.1, -5.0], "ωB97M-V": [-7.2, -6.6, -6.2], "spread": [1.9, 1.5, 1.2]}, "log10_rate_per_site_per_second_if_it_were_the_only_reaction": {"r²SCAN+rVV10": [-1.7, -1.4, -1.2], "rev-vdW-DF2": [-2.7, -2.2, -1.9], "optB88-vdW": [-1.4, -1.2, -1.1], "HSE06-D3(BJ)": [-1.1, -1.0, -0.9], "ωB97M-V": [-2.9, -2.4, -2.1], "spread": [1.8, 1.4, 1.2]}}]}}, "run_times": ["annealing of the layer with the learned potential PET-MAD and D3(BJ), 2 runs (123 to 129 atoms): 1,057 to 1,089 s each on 16 vCPUs (AMD EPYC, Intel Xeon).", "search for the precursor's poses on the layer with the learned potential PET-MAD and D3(BJ), 2 runs (128 to 134 atoms): 707 to 892 s each on 16 vCPUs (AMD EPYC).", "search for the precursor's reaction in the layer with the learned potential PET-MAD and D3(BJ), 4 runs (128 to 134 atoms): 1,965 to 3,584 s each on 16 vCPUs (AMD EPYC).", "r²SCAN+rVV10 relaxation of a molecule in the DFT code, with the learned potential PET-MAD choosing the steps, 2 runs (2 to 5 atoms): 15 to 22 s each on 8 vCPUs (AMD EPYC).", "r²SCAN+rVV10 single point of a molecule in the DFT code, with a search for lower electronic states, 2 runs (2 to 5 atoms): 16 to 33 s each on 8 vCPUs (AMD EPYC).", "r²SCAN+rVV10 relaxation, with the learned potential PET-MAD choosing the steps, 21 runs (123 to 134 atoms): 22 to 191 s each on 16 vCPUs (AMD EPYC, Intel Xeon).", "anneals by molecular dynamics, and relaxations with a learned potential, and not DFT, 6 runs (128 to 134 atoms): 121 to 180 s each on one shared H100.", "r²SCAN+rVV10 single point, with a search for lower electronic states, 16 runs (123 to 134 atoms): 91 to 256 s each on 16 vCPUs (AMD EPYC, Intel Xeon).", "r²SCAN+rVV10 search for a saddle in the DFT code, with the learned potential PET-MAD choosing the steps, 7 runs (128 to 134 atoms): 62 to 1,238 s each on 16 vCPUs (AMD EPYC, Intel Xeon).", "rev-vdW-DF2 single point, with a search for lower electronic states, 2 runs (123 to 129 atoms): 48 to 52 s each on 16 vCPUs (AMD EPYC, Intel Xeon).", "optB88-vdW single point, with a search for lower electronic states, 2 runs (123 to 129 atoms): 46 to 47 s each on 16 vCPUs (AMD EPYC, Intel Xeon).", "HSE06-D3(BJ) single point, with a search for lower electronic states, 2 runs (123 to 129 atoms): 187 to 335 s each on 16 vCPUs (AMD EPYC, Intel Xeon).", "ωB97M-V single point, with a search for lower electronic states, 2 runs (123 to 129 atoms): 523 to 1,033 s each on 16 vCPUs (AMD EPYC, Intel Xeon).", "rev-vdW-DF2 single point of a molecule in the DFT code, with a search for lower electronic states, 2 runs (2 to 5 atoms): 15 to 16 s each on 8 vCPUs (AMD EPYC).", "optB88-vdW single point of a molecule in the DFT code, with a search for lower electronic states, 2 runs (2 to 5 atoms): 11 to 15 s each on 8 vCPUs (AMD EPYC).", "HSE06-D3(BJ) single point of a molecule in the DFT code, with a search for lower electronic states, 2 runs (2 to 5 atoms): 14 to 23 s each on 8 vCPUs (AMD EPYC).", "ωB97M-V single point of a molecule in the DFT code, with a search for lower electronic states, 2 runs (2 to 5 atoms): 35 to 38 s each on 8 vCPUs (AMD EPYC).", "rev-vdW-DF2 single points on 7 structures in the DFT code, with a search for lower electronic states, 2 runs (128 to 134 atoms): 349 to 949 s each on 16 vCPUs (Intel Xeon).", "optB88-vdW single points on 7 structures in the DFT code, with a search for lower electronic states, 2 runs (128 to 134 atoms): 563 to 744 s each on 16 vCPUs (Intel Xeon).", "HSE06-D3(BJ) single points on 7 structures in the DFT code, with a search for lower electronic states, 2 runs (128 to 134 atoms): 2,460 to 2,920 s each on 16 vCPUs (Intel Xeon).", "ωB97M-V single points on 7 structures in the DFT code, with a search for lower electronic states, 2 runs (128 to 134 atoms): 4,546 to 4,758 s each on 16 vCPUs (AMD EPYC).", "r²SCAN+rVV10 force constants by finite differences in the DFT code, 6 runs (123 to 134 atoms): 106 to 761 s each on 16 vCPUs (AMD EPYC).", "r²SCAN+rVV10 force constants by finite differences in the DFT code (5 atoms): 143 s on 8 vCPUs (AMD EPYC)."]}